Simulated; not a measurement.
{"formula": "CrZnAl2", "space_group": "I4/mmm", "property": "orbital make-up of the electronic states", "method": {"name": "r²SCAN, with Löwdin's projections of the states", "program": "our DFT code", "known_error": "In our tests on 61 crystals, our DFT code and VASP agreed within 0.05 eV on a centre and 1 point on a share nine times in ten, but another choice of orbitals often changes a share by 10 to 60% of itself, and typically moves a centre by 0.1 eV, or by 0.3 for an early metal's d and 0.7 for a metal's p."}, "notes": ["Our DFT code projects the states on free atoms' orbitals, made orthogonal by Löwdin's method, and our own script averages over energy, so counts and shares are approximate.", "A shell's centre is the mean energy of the middle 80% of its filled states, over all its element's atoms, and its marks are the means around their 10% and 90% points. Its count includes its share of the bonds, so a formally empty shell has one too.", "In our tests against measurement (in arXiv:1505.05245 and arXiv:2007.11150), r²SCAN put the d states of Zn and Cd 1.6 to 3.2 eV too high.", "Energies are from the Fermi level, and states are counted down to −17 eV. A shell may have gaps between its marks, so its centre is a mean and needn't be a level. Weight in a distant band can pull a mark far out, and the centre too.", "Densities of states are of both spins, and are converged to about 5%, except beside narrow peaks and in dips. Those at the Fermi level are averaged over about 0.1 eV, so beside a steep edge they take in its tail.", "The rest of the states lies in shells that aren't named, such as most elements' outer s, or in no orbital, as between the atoms. Most metals' empty p shells aren't projected on, so their neighbours' counts and shares take in part of that weight.", "The remaining notes are on the crystal's structure and ground state.", "r²SCAN puts the magnetic metals Cr, Fe and Co too low in energy beside many of their compounds, so one that has been made can seem unstable, most of all where that element is among its competing phases.", "r²SCAN can give a metal moments that are too large, or that the real one lacks, and can choose the wrong order."], "caution": "The crystal's structure or ground state is in some doubt; see the notes after the results.", "structure": {"cell": {"a": 3.817, "c": 8.021}, "sites": [["Cr", "2a", 0, 0, 0], ["Zn", "2b", 0, 0, 0.5], ["Al", "4d", 0, 0.5, 0.25]], "relaxed_in": "r²SCAN", "starting_structure": "a calculated one from the Alexandria database"}, "values": {"filled_shells": {"Cr 3d": {"electrons_per_atom": 5.3, "centre_eV": -1.92, "lower_mark_eV": -4.2, "upper_mark_eV": -0.6}, "Zn 3d": {"electrons_per_atom": 9.9, "centre_eV": -7.71, "lower_mark_eV": -7.9, "upper_mark_eV": -7.4}, "Al 3p": {"electrons_per_atom": 2.6, "centre_eV": -3.9, "lower_mark_eV": -8.2, "upper_mark_eV": -0.9}}, "states_at_the_fermi_level_per_eV_per_atom": 0.38, "mean_states_per_eV_per_atom_in_ranges_from_the_fermi_level": {"−1.5 to 0 eV": 0.55, "−0.3 to 0 eV": 0.39, "0 to 0.3 eV": 0.32, "0 to 1.5 eV": 0.37}, "shares_at_the_fermi_level_percent": {"Cr 3d": 54, "Al 3p": 27, "Zn 3d": 1, "the rest": 18}, "states_at_the_fermi_level_per_eV_per_atom_of_its_element": {"Cr 3d": 0.83, "Zn 3d": 0.015, "Al 3p": 0.2}}, "ground_state": {"method": "r²SCAN", "program": "our DFT code", "energy_above_hull_meV_per_atom": 64, "magnetic_order": "antiferromagnetic"}, "notes_on_the_results": {"notes": ["Within 1.5 eV of the Fermi level the density of states, per eV and atom and averaged over about 0.1 eV, is highest (0.91) at −1.15 eV. It stays above half of that from −1.43 to −0.63 eV. Within 1.5 eV of the Fermi level it is lowest (0.31) at +0.20 eV.", "The remaining notes are on the crystal's structure and ground state.", "In its magnetic order, a distortion strains the crystal by up to 1.4% and shifts atoms by up to 0.03 Å, which is averaged out in the structure that is given."]}, "run_times": {"this_property": ["Our DFT code, r²SCAN single point with density of states (8 atoms, 10×10×10 k-mesh, 19×19×19 k-mesh for the density of states, spin-polarised): 95 s on 16 vCPUs (Intel Xeon)."]}}